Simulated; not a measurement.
{"what": "The passage of one In atom through monolayer h-BN with a six-atom hole (one ring).", "series": ["Metals through monolayer h-BN with a six-atom hole (one ring) (the metal changes)", "In through openings in monolayer h-BN (the opening changes)", "In through sheets with a six-atom hole (one ring) (the sheet changes)"], "method": "Plane-wave PAW DFT in our DFT code, with a smooth cutoff about 510 eV, Gaussian smearing of 0.01 eV, a dipole correction and a search for lower electronic states at each minimum and top. Structures, and every value that names no other method, are from r²SCAN+rVV10 on Γ alone, at its own lattice constant. The values of HSE06+rVV10, rev-vdW-DF2, RPBE are single points at those structures, and not their own minima or saddles. HSE06's rVV10 has our DFT code's own fitted damping. RPBE has no dispersion. The periodic cell is neutral, with one guest, and the sheet free-standing, with no substrate, metal film or field. Energies are static, with no zero-point or thermal terms, and with collinear spin and no spin–orbit coupling.", "search": "The learned potential PET-MAD-S 1.6 proposed the structures: it dropped the atom on up to ten spots of each face (or of one, where they're alike) and put it at 16 random places in the sheet, all within 3.5 Å of the defect's middle, and relaxed 1 way through, of which 1 had its minima relaxed in DFT. The minima and tops given here were then relaxed in r²SCAN+rVV10, with every atom free and the cell fixed, the tops by a climbing elastic band. The atom was also dropped into the widest channel in r²SCAN+rVV10 itself. The path is the lowest over all those hops, which may be joined through copies by symmetry. Hops that looked far lower than the highest weren't climbed. No path was tried on which the atom stays behind in place of one of the sheet's, so a lower route may exist.", "lab_check": "The barriers are unchecked, as we found no measured one for a metal's passage through a known opening. Against related measurements, mostly on supported sheets or bulk crystals, r²SCAN+rVV10 missed two of our marks. Taking a top under the free atom's energy plus 0.3 eV as passable, it gave 4 of 5 reported outcomes (3 of them inferred with DFT's help), but not the only one that was blocked, Au at bilayer silica. For K on graphene it gave a binding 46% (0.46 eV) stronger, and a height just over 7% lower, than those on graphite, against marks of 25% and 7%. It met our marks on 6 bond lengths in graphene's holes (1.2% off on average; 4 are EXAFS fits of N-doped carbon powders) and on adatoms' sites and magnetism (5 of 6 right, but not Co's site).", "known_errors": "The search can miss a lower path or minimum. A second one, with other random starts and twice the effort, moved 5 of 58 random cases' barriers by over 0.1 eV: one down by 0.4 eV (53%), and four up by 8 to 14%. Another learned potential led DFT to a barrier over 0.1 eV lower in 2 of 27 (by 4 to 5%), and to such a deeper minimum in 1 of 28 (by 7% of its binding). Cells about twice as large moved 10 barriers by 0.05 eV on average (1.5% of their mean, but 45% of the smallest), and their binding energies by up to 7%, though the cases that depend most on the k-mesh weren't among them. In 4 cases VASP, on the same structures, differed by up to 0.02 eV in the barrier (at most 8%) and up to 0.13 eV in the binding energy (29% of that one).", "definitions": "A minimum counts if the guest has pulled none of the sheet's atoms from its place and lies within 4.3 Å of the defect's axis, or else only where no other was found. A landing is the lowest such one that an atom dropped from that side relaxed into, which can lie within the sheet, or at which the proposed paths stopped at over 0.5 Å from the middle on that side, if the way from there has the same top. A barrier is the path's top over that landing, so it leaves out the energy to get away again afterwards. The binding energy is the free atom's and the empty sheet's, less that of the deepest minimum that counts, which needn't lie on the path. A height is over the sheet's middle plane, as that lies about the atom. The solid metal is tetragonal In.", "empty_sheet": {"cell": "B33N33", "unstrained_lattice_constant_A": 2.499, "faces_are_alike": true, "widest_straight_channel_radius_to_the_nuclei_A": 2.84, "buckling_A": 0.01, "cell_moment_muB": {"r²SCAN+rVV10": 0.0, "HSE06+rVV10": 0.0, "rev-vdW-DF2": 0.0, "RPBE": 0.0}, "highest_filled_and_lowest_empty_level_from_the_upper_vacuum_eV": {"r²SCAN+rVV10": [-5.41, -2.42], "HSE06+rVV10": [-6.14, -2.23]}, "about": "This is the lowest form that was found from starts near the plain cut. One whose atoms have hopped to other sites could be lower.", "largest_move_as_the_opening_relaxed_A": 0.33}, "free_atom_moment_muB": {"r²SCAN+rVV10": 1.0, "HSE06+rVV10": 1.0, "rev-vdW-DF2": 1.0, "RPBE": 1.0}, "outcome": "From above the atom relaxes as far as it does from below, so no barrier was found on the way in. What holds it back is the depth of its minimum. In r²SCAN+rVV10 the opening holds the atom 4.0 eV more tightly than the perfect sheet does, so getting away costs more than passing.", "energies": {"barrier_from_above_eV": {"r²SCAN+rVV10": 0.0}, "binding_energy_eV": {"r²SCAN+rVV10": 4.28, "HSE06+rVV10": 4.23, "rev-vdW-DF2": 4.09, "RPBE": 3.5}, "deepest_minimum_over_the_solid_metal_eV": {"r²SCAN+rVV10": -1.64}, "deepest_minimum_over_an_adatom_on_the_perfect_sheet_eV": {"r²SCAN+rVV10": -3.96, "HSE06+rVV10": -3.92, "rev-vdW-DF2": -3.8, "RPBE": -3.61}}, "agreement": {"binding_energy": "The 4 functionals span 0.78 eV (18% of r²SCAN+rVV10's value), and agree on the sign."}, "landing_from_above": {"height_A": -0.03, "nearest_neighbours_A": {"N": [2.16], "B": [2.48]}, "guest_hirshfeld_moment_muB": 0.13, "guest_bader_charge_e": 0.85, "largest_move_of_a_sheet_atom_A": 0.27, "cell_moment_muB": {"r²SCAN+rVV10": 1.0, "HSE06+rVV10": 1.0, "rev-vdW-DF2": 1.0, "RPBE": 1.0}, "highest_filled_and_lowest_empty_level_from_the_upper_vacuum_eV": {"r²SCAN+rVV10": [-4.96, -4.12], "HSE06+rVV10": [-5.5, -4.08]}}, "structures": {"about": "Cartesian positions in Å, from r²SCAN+rVV10, of the guest and of 24 of the sheet's atoms about its way.", "cell": [[14.996, 0.0, 0.0], [-7.498, 12.987, 0.0], [0.0, 0.0, 14.0]], "empty": ["B -1.15 3.59 0.00", "N 0.00 2.84 0.00", "B 2.54 -2.80 0.00", "N 3.76 -3.61 0.00", "N 2.46 -1.42 0.00", "B 2.79 1.61 0.00", "N 3.77 0.70 0.00", "B 1.15 3.59 0.00", "N 2.49 2.91 0.01", "B 3.69 -0.80 0.00", "N 5.00 -1.45 0.00", "B 5.03 1.44 0.00", "B 3.77 3.64 0.01", "N -3.77 0.70 0.00", "B -1.27 -5.08 0.00", "B -2.54 -2.80 0.00", "N -1.28 -3.61 0.00", "B -3.69 -0.80 0.00", "N -2.46 -1.42 0.00", "B -2.79 1.61 0.00", "N -2.49 2.91 -0.01", "B 1.27 -5.08 0.00", "B 0.00 -3.22 0.00", "N 1.28 -3.61 0.00"], "landing_from_above": ["In 0.59 -0.53 -0.03", "B -1.17 3.58 0.00", "N 0.00 2.84 -0.01", "B 2.54 -2.86 0.01", "N 3.77 -3.62 0.01", "N 2.54 -1.46 0.03", "B 2.59 1.48 -0.01", "N 3.75 0.70 0.01", "B 1.19 3.56 -0.01", "N 2.49 2.87 -0.01", "B 3.75 -0.76 0.02", "N 5.02 -1.45 0.02", "B 5.01 1.44 0.00", "B 3.75 3.61 -0.01", "N -3.79 0.70 0.02", "B -1.25 -5.03 -0.01", "B -2.50 -2.79 0.00", "N -1.24 -3.58 -0.02", "B -3.71 -0.79 0.01", "N -2.48 -1.40 0.01", "B -2.82 1.61 0.01", "N -2.49 2.91 0.00", "B 1.26 -5.05 -0.01", "B 0.01 -2.95 -0.02", "N 1.26 -3.60 0.00"]}, "run_times": ["relaxation with r²SCAN+rVV10 in our DFT code (2 atoms): 4 s on 8 vCPUs (AMD EPYC).", "starting structures, relaxed by the learned potential PET-MAD-S 1.6 (66 atoms): 75 s on 4 vCPUs (AMD EPYC).", "r²SCAN+rVV10 relaxations in our DFT code, with searches for lower electronic states, 21 runs (66 to 67 atoms): 25 to 164 s each on 16 vCPUs (AMD EPYC, AMD EPYC 9755).", "a search for resting places and paths, by the learned potential PET-MAD-S 1.6 (67 atoms): 170 s on 8 vCPUs (AMD EPYC).", "single points in our DFT code, with searches for lower electronic states, by r²SCAN+rVV10, rev-vdW-DF2, RPBE, 3 runs (1 to 67 atoms): 45 to 274 s each on 16 vCPUs (AMD EPYC, Intel Xeon).", "HSE06+rVV10 single point in our DFT code, started from r²SCAN+rVV10's, with searches for lower electronic states (67 atoms): 27 s on one H100.", "HSE06+rVV10 single point in our DFT code, started from r²SCAN+rVV10's, with searches for lower electronic states, 2 runs (1 to 66 atoms): 21 to 37 s each on one H200.", "r²SCAN+rVV10 relaxation of the solid metal in our DFT code (1 atoms): 18 s on 8 vCPUs (AMD EPYC)."]}